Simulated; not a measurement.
{"formula": "C12H11Cl2MnN5O", "space_group": "Cc", "property": "orbital make-up of the electronic states", "method": {"name": "r²SCAN+rVV10, with Löwdin's projections of the states", "program": "our DFT code", "known_error": "In our tests on 61 crystals, our DFT code and VASP agreed within 0.05 eV on a centre and 1 point on a share nine times in ten, but another choice of orbitals often changes a share by 10 to 60% of itself, and typically moves a centre by 0.1 eV, or by 0.3 for an early metal's d and 0.7 for a metal's p."}, "notes": ["Our DFT code projects the states on free atoms' orbitals, made orthogonal by Löwdin's method, and our own script averages over energy, so counts and shares are approximate.", "A shell's centre is the mean energy of the middle 80% of its filled states, over all its element's atoms, and its marks are the means around their 10% and 90% points. Its count includes its share of the bonds, so a formally empty shell has one too.", "Energies are from the valence-band top, and states are counted down to −12 eV. A shell may have gaps between its marks, so its centre is a mean and needn't be a level. Weight in a distant band can pull a mark far out, and the centre too.", "The shares of the highest filled and the lowest empty state are means over any states that are degenerate with them. Those within 0.3 eV can differ, since a flatter band nearby can outweigh that state.", "The rest of the states lies in shells that aren't named, such as most elements' outer s, or in no orbital, as between the atoms. Most metals' empty p shells aren't projected on, so their neighbours' counts and shares take in part of that weight.", "The remaining notes are on the crystal's structure and ground state.", "Without a U, the gap in r²SCAN+rVV10 of a compound with moments on an open d shell can be several times too narrow.", "r²SCAN+rVV10 can choose the wrong magnetic order, or give one to a crystal that really has none."], "caution": "Some of these results are doubtful; see the notes after them.", "values": {"filled_shells": {"Mn 3d": {"electrons_per_atom": 5.2, "centre_eV": -1.88, "lower_mark_eV": -4.0, "upper_mark_eV": -0.2}, "C 2p": {"electrons_per_atom": 2.5, "centre_eV": -6.02, "lower_mark_eV": -9.7, "upper_mark_eV": -2.3}, "O 2p": {"electrons_per_atom": 4.7, "centre_eV": -4.98, "lower_mark_eV": -8.4, "upper_mark_eV": -2.3}, "N 2p": {"electrons_per_atom": 3.3, "centre_eV": -5.33, "lower_mark_eV": -10.5, "upper_mark_eV": -1.7}, "H 1s": {"electrons_per_atom": 0.6, "centre_eV": -6.55, "lower_mark_eV": -10.3, "upper_mark_eV": -4.0}, "Cl 3p": {"electrons_per_atom": 5.7, "centre_eV": -2.43, "lower_mark_eV": -3.7, "upper_mark_eV": -1.1}}, "shares_within_0.3_eV_of_the_valence_band_top_percent": {"Mn 3d": 58, "N 2p": 14, "Cl 3p": 11, "O 2p": 5, "C 2p": 4, "H 1s": 1, "the rest": 7}, "shares_within_0.3_eV_of_the_conduction_band_bottom_percent": {"C 2p": 53, "N 2p": 33, "O 2p": 4, "Mn 3d": 3, "H 1s": 2, "Cl 3p": 1, "the rest": 4}, "shares_of_the_highest_filled_state_percent": {"Mn 3d": 57, "N 2p": 14, "Cl 3p": 13, "O 2p": 5, "C 2p": 4, "H 1s": 1, "the rest": 7}, "shares_of_the_lowest_empty_state_percent": {"C 2p": 54, "N 2p": 33, "Mn 3d": 3, "O 2p": 3, "H 1s": 2, "Cl 3p": 1, "the rest": 4}, "other_spins_edge_below_the_valence_band_top_eV": 1.33, "other_spins_edge_above_the_conduction_band_bottom_eV": 0.15, "top_and_bottom_have_opposite_spins": true}, "structure": {"cell": {"a": 13.983, "b": 7.252, "c": 14.326, "beta": 107.81}, "sites": [["Mn", "4a", 0.0008, 0.1834, 0.0019], ["C", "4a", 0.1063, 0.301, 0.6306], ["C", "4a", 0.1155, 0.2191, 0.7208], ["C", "4a", 0.1351, 0.2549, 0.2149], ["C", "4a", 0.1734, 0.2958, 0.3214], ["C", "4a", 0.1909, 0.3175, 0.6005], ["C", "4a", 0.2053, 0.2308, 0.1574], ["C", "4a", 0.2262, 0.1489, 0.01], ["C", "4a", 0.2837, 0.1679, 0.7504], ["C", "4a", 0.2824, 0.2513, 0.662], ["C", "4a", 0.3078, 0.2706, 0.1937], ["C", "4a", 0.3281, 0.1905, 0.0472], ["C", "4a", 0.3719, 0.2664, 0.6295], ["O", "4a", 0.3647, 0.2971, 0.5422], ["N", "4a", 0.0424, 0.2395, 0.1612], ["N", "4a", 0.1656, 0.1707, 0.0647], ["N", "4a", 0.2023, 0.1521, 0.7794], ["N", "4a", 0.3687, 0.252, 0.1385], ["N", "4a", 0.464, 0.2435, 0.697], ["H", "4a", 0.0345, 0.3505, 0.5845], ["H", "4a", 0.0505, 0.2065, 0.7467], ["H", "4a", 0.1965, 0.4407, 0.3328], ["H", "4a", 0.1175, 0.271, 0.3587], ["H", "4a", 0.1869, 0.381, 0.5309], ["H", "4a", 0.1938, 0.1021, 0.935], ["H", "4a", 0.2394, 0.2115, 0.3561], ["H", "4a", 0.3417, 0.3209, 0.2679], ["H", "4a", 0.3519, 0.1073, 0.7988], ["H", "4a", 0.3766, 0.1758, 0.0012], ["H", "4a", 0.4737, 0.246, 0.7707], ["Cl", "4a", 0.463, 0.4261, 0.9011], ["Cl", "4a", 0.498, 0.0627, 0.4038]], "relaxed_in": "r²SCAN+rVV10", "starting_structure": "a measured one from the Crystallography Open Database"}, "ground_state": {"method": "r²SCAN+rVV10", "program": "our DFT code", "energy_above_hull_meV_per_atom": 251, "magnetic_order": "ferromagnetic", "kind_of_order_is_decided_in_this_method": false}, "notes_on_the_results": {"notes": ["What a shell has below the lowest energy that is counted, as in the 2s bands of N, O and F, is left out, so its count can be short. That limit may run through a band here, so the marks and centres of N 2p and H 1s may depend on it.", "The remaining notes are on the crystal's structure and ground state.", "Its volume ends 6% smaller than in the measured structure from which it began. The calculation leaves out thermal and zero-point expansion.", "The magnetic order is undecided, since the lowest states are too close to rank with confidence. The spins lie 7.3 Å or more apart and hardly couple, so they would be paramagnetic at all but the lowest temperatures.", "The gap depends on the order: in r²SCAN+rVV10 and on the same k-points, another state, with opposed spins and no net moment, has a gap that is 0.09 eV wider."]}, "run_times": {"this_property": ["Our DFT code, r²SCAN+rVV10 single point with density of states (64 atoms, 48 k-points, 324-point k-mesh for the density of states, spin-polarised): 12 min on 16 vCPUs (Intel Xeon)."]}}